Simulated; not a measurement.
{"formula": "MgCd3O4", "space_group": "Pmmm", "property": "point defect", "of": {"defect": "O vacancy", "site": ["O", "1e", 0, 0.5, 0]}, "method": {"name": "DD-RSH-CAM supercell at one k-point, with the atoms held where r²SCAN left them after a search in PBEsol, and corrected for its size", "program": "VASP 6.6.1, with our DFT code for the band gap and the permittivities, and pydefect 0.10.1 for the correction", "known_error": "Seven anion vacancies' levels were 0.2 eV from measured ones on average."}, "notes": ["In our tests on nine oxides of Zn, Cd or main-group metals, DD-RSH-CAM's gap was always wider than the measured one, by 0.7 eV on average. So this gap may be too wide, and levels may lie nearer one edge or both than is given.", "The remaining notes are on the crystal's structure and ground state.", "The gap of an oxide of Zn, Cd, In or tetravalent Sn in r²SCAN is often half the real one."], "caution": "Some of these results are doubtful; see the notes after them.", "structure": {"cell": {"a": 3.233, "b": 4.614, "c": 6.56}, "sites": [["Mg", "1a", 0, 0, 0], ["Cd", "1c", 0, 0, 0.5], ["Cd", "2t", 0.5, 0.5, 0.2448], ["O", "1e", 0, 0.5, 0], ["O", "1g", 0, 0.5, 0.5], ["O", "2s", 0.5, 0, 0.2247]], "relaxed_in": "r²SCAN", "starting_structure": "a calculated one from the Open Quantum Materials Database"}, "values": {"host_band_gap_eV": 2.08, "stable_charges": [2, 1, 0], "further_charges_may_be_stable": true, "transition_levels": [{"charges": "+2/+1", "above_valence_band_eV": null, "below_conduction_band_eV": null}, {"charges": "+1/0", "above_valence_band_eV": null, "below_conduction_band_eV": null}]}, "ground_state": {"method": "r²SCAN", "program": "our DFT code", "energy_above_hull_meV_per_atom": 66, "magnetic_order": "none"}, "notes_on_the_results": {"notes": ["Charges from +2 to 0 were calculated, in a supercell of 80 atoms whose images lie 10.3 Å apart. There, at one mean-value k-point, away from Γ, VASP relaxed seven defect structures with PBEsol, and then, with r²SCAN, the best at each charge that the defect held. A relaxation stops, often at its first step in the second functional, once it is predicted to gain under 4 meV more in the first or 8 meV in the second, and that gain is counted. One that runs out of steps may have up to 50 meV left. The size correction (after Kumagai and Oba) uses a static permittivity of 17 to 71 by axis. Of three sites it is on the one that is lowest at a charge of +2, by 0.33 and 0.33 eV in PBEsol. Its other charges were started only there, and on another site its levels may differ.", "VASP then ran DD-RSH-CAM on three of the defect's structures and on the perfect cell, with the atoms held. Those are the states that were stable in r²SCAN or might become so, and the hybrid hasn't tested any other charge. The valence-band top is the perfect cell's highest level, moved by r²SCAN's step from its k-point to the true top, and the gap of 2.1 eV is DD-RSH-CAM's by our DFT code. DD-RSH-CAM's share of exact exchange falls from 100% at short range to 20% at long range, which is the inverse of the crystal's electronic permittivity, and is half way between at 0.3 Å.", "A carrier that is widely spread in r²SCAN isn't shown to be localised in the hybrid. In so small a cell its exchange with itself and the size correction then make its level too deep, so that isn't settled.", "As the Fermi level rises through the gap, the defect's charge goes from +2 to +1, then 0. (+2/+1) isn't settled, and came out 2.00 eV above the valence-band top and 0.08 eV below the conduction-band bottom. (+1/0) isn't settled: at a charge of 0, a further electron may well be held like the one before it, but this method can't show by how much. It isn't known whether the defect can turn negative.", "Counting from the valence-band top, the study from r²SCAN's energies, in HSE06's gap of 1.3 eV, has (+2/+1) shallow, about 0.013 eV from the conduction-band bottom by a hydrogen-like model; (+1/0) shallow, under 0.01 eV from the conduction-band bottom by a hydrogen-like model.", "At a charge of +2, its 4 nearest Cd (at first 2.28 Å away) move by under 0.05 Å on average, and its 2 nearest Mg (at first 2.31 Å away) move about 0.3 Å outwards. At a charge of +1, with one unpaired electron, its 4 nearest Cd (at first 2.28 Å away) move about 0.05 Å inwards, and its 2 nearest Mg (at first 2.31 Å away) move about 0.3 Å outwards.", "These further numbers aren't settled. By DD-RSH-CAM's own states, at +2, +1 and 0, (+1/0) lies 0.11 eV inside the conduction band.", "Another form of this crystal is 5 meV per atom lower, so this one may be unstable to a distortion that this supercell can't hold."]}, "run_times": {"this_property": ["Our DFT code, r²SCAN DFPT permittivity and Born charges with their ground state (8 atoms, 360 k-points, further k-points of its own for the field's response): 49 s on 16 vCPUs (AMD EPYC).", "Our DFT code, RPA@r²SCAN dielectric matrix at one q-point with its ground state (8 atoms, 4 k-points, 879 empty bands, 150 eV screening cutoff): 6 s on 4 vCPUs (AMD EPYC).", "Our DFT code, DD-RSH-CAM single point (8 atoms, 144 k-points): 59 s on 16 vCPUs (Intel Xeon).", "Our DFT code, DD-RSH-CAM's screened stand-in single point with band energies (8 atoms, 144 k-points, bands at 3 k-points): 2.4 min on 16 vCPUs (Intel Xeon).", "Our DFT code, r²SCAN single point (8 atoms, 96 k-points): 7 s on 4 vCPUs (Intel Xeon).", "Our DFT code, HSE06 single point with band energies (8 atoms, 144 k-points, bands at 3 k-points): 56 s on 16 vCPUs (Intel Xeon).", "Our DFT code, r²SCAN single point with band energies (8 atoms, 250 k-points, bands at 4 k-points): 12 s on 4 vCPUs (Intel Xeon).", "Our DFT code, r²SCAN DFPT Γ-point phonons, permittivity and Born charges with their ground state (8 atoms, 360 k-points, further k-points of its own for the field's response): 77 s on 16 vCPUs (Intel Xeon).", "Our DFT code, r²SCAN DFPT Γ-point phonons with their ground state (8 atoms, 1,540 k-points): 74 s on 16 vCPUs (Intel Xeon).", "pydefect, finite-size charge corrections, 9 runs: 2 to 3 s each on 4 vCPUs, summing to 22 s.", "Its runs, timed or not, include those on the perfect crystal, and the semilocal search for the defect's structures."]}}